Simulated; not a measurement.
{"formula": "Hf3Ni2PdAl3", "space_group": "P-62m", "property": "optical response and colour of a metal", "method": {"name": "r²SCAN", "program": "dft", "known_error": "In our tests on 21 metals, its reflectance near 633 nm missed the measured one by 4 percentage points in the median, but by 19 to 28 in copper, TiN and AuAl₂, and in an earlier test by 38 in VN."}, "notes": ["The spectrum is that of independent particles, without local fields or spin–orbit coupling. The free electrons' damping isn't calculated, but taken as 0.1 eV. The transitions between bands are smeared by 0.1 eV, and their lifetimes, which would smooth peaks and dips, are left out.", "A reflectance is a flat surface's at normal incidence, and the colour is that of its mirror reflection in daylight. They and ε are means over polarisations. The film is free-standing and has that mean ε, and the sunlight is AM1.5G. The sphere is far smaller than the wavelength, and a value for a range is a mean over photon energy. The dip is the lowest clear local minimum from 390 to 750 nm, and its place is only rough.", "The lowest plasmon is taken as the first energy at which ε₁ rises through zero with an ε₂ under 2, or under 5 if that zero is sharp. The strongest peak of energy loss can lie far higher. Over 8 eV ε₁ often grazes zero, so the plasmon can be many eV wide, and another zero could have counted. Its energy hasn't been tested against measurement."], "caution": "Some of these results are doubtful; see the notes after them.", "values": {"unscreened_plasma_energy_of_free_electrons_eV": 2.98, "least_unscreened_plasma_energy_over_polarisations_eV": 1.13, "polarisation_of_plasmon_and_onset": "along c", "lowest_plasmon_eV": 16.78, "interband_onset_eV": null, "reflectance_percent": {"450 nm": 57, "550 nm": 57, "633 nm": 57, "650 nm": 56}, "permittivity_at_633_nm": {"ε1": 9.1, "ε2": 31}, "dip_in_reflectance": {"wavelength_nm": 740, "reflectance_percent": 52}, "interband_ε2": {"0.5 eV": 9.7, "0.75 eV": 38, "1 eV": 30, "1.25 eV": 25, "1.5 eV": 27, "2 eV": 31, "3 eV": 15, "5 eV": 10}, "colour_CIELAB": {"L*": 81, "a*": 0, "b*": 1, "C*": 1}, "sunlight_absorbed_by_an_opaque_piece_percent": 43, "daylight_through_a_10_nm_film_percent": 15, "width_of_hyperbolic_range_eV": 0.33, "absorption_of_a_small_sphere_in_water_um2_per_um3": {"400 to 700 nm": 12, "700 to 1350 nm": 4.0}, "mean_interband_ε2_from_800_to_2500_nm": 28}, "structure": {"cell": {"a": 6.94, "c": 3.474}, "sites": [["Hf", "3f", 0.4113, 0, 0], ["Ni", "2d", "1/3", "2/3", 0.5], ["Pd", "1a", 0, 0, 0], ["Al", "3g", 0.7368, 0, 0.5]], "relaxed_in": "r²SCAN", "starting_structure": "a calculated one from the Open Quantum Materials Database"}, "ground_state": {"method": "r²SCAN", "program": "dft", "energy_above_hull_meV_per_atom": 18, "magnetic_order": "none"}, "notes_on_the_results": {"notes": ["The free electrons' plasma energy is 2.98 eV (1.1 across c and 4.9 along c). The plasmon is given for light polarised along c, where the crystal conducts best. That polarisation's ε₁ first rises through zero at 0.91 eV, but with an ε₂ of 27 that is too damped to count as a plasmon. The lowest zero that is sharp, or has little loss, is the plasmon at 16.78 eV.", "Up to 8 eV, the mean ε₂ of the transitions between bands has local peaks of 37 at 0.8 eV, 31 at 2.0 eV and 10 at 5.0 eV. For light polarised along c, the ε₂ of the transitions between bands is already over 1 at 0.3 eV, the lowest energy that is looked at, so no onset is given. A clear window, in which it stays under 1 just above the plasmon, is looked for only where the plasmon lies under 5 eV.", "At 633 nm, depending on the polarisation, it reflects 58% across c and 55% along c, a contrast of 2 points by the unrounded values.", "Between 0.5 and 5 eV, a small sphere of it in water absorbs with its most prominent peak at 4.08 eV, where its cross-section for each volume is 52 μm² per μm³ and ε is −0.97 + 6.9i for the polarisation that absorbs most. The sphere's plasmon needs ε₁ near −3.5 and a small ε₂.", "From 0.3 eV, the lowest energy that is looked at, to 0.63 eV the crystal is hyperbolic: ε₁ is negative for one polarisation and positive for another, and in both larger in size than ε₂. The loss matters least at 0.44 eV, where ε is 45 + 9.0i across c and −92 + 34i along c. Its upper end is set by the negative ε₁, and just beyond it ε is −20 + 20i along c.", "Its free electrons move almost only along one direction. Such a metal often opens a gap by a Peierls distortion, which needs a larger cell or less symmetry than the relaxation allows."]}, "run_times": {"this_property": ["r²SCAN single point with independent-particle optics (9 atoms, 637 k-points, 146 bands, k·p interpolation between the k-points): 2.2 min on 4 vCPUs (AMD EPYC)."]}}